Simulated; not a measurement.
{"material": "amorphous Ta₁O₂.₁₄N₀.₂₄ on SiGe₃", "family": "amorphous insulators on silicon, germanium and other cubic channels", "design": {"channel": "SiGe3", "host": "Ta", "guest": null, "share": 0.2, "nitrogen": 0.1}, "what": "one periodic stack of amorphous Ta₁O₂.₁₄N₀.₂₄ and SiGe₃(001), with two interfaces", "formula": "Ta36Ge64N10O91Si24", "method": "A stack is periodic, with two abrupt interfaces on SiGe₃(001), and has no native oxide, interlayer, hydrogen or fixed charge. The insulator has just enough extra anions to take the electrons of the faces' cut bonds. The channel is an unstrained, ordered cell of eight atoms, and not a random alloy. The insulator was melted and quenched between the faces by the learned potential PET-MAD, with every mass set to 25 u, under restraints that keep the channel whole, its back bonds free of anions, the anions apart and the film unpolarised. Then r²SCAN relaxed it for up to about eight steps at one k-point, with the channel's inner planes held, and lined up the two sides by the potentials at their atoms. The insulator's edges are medians over 6 cells of the glass alone, which PET-MAD quenched and r²SCAN relaxed. They are from PBE0 with 1/ε∞ of exact exchange, in one snapshot of PET-MAD's zero-point and 300 K vibrations. The channel's edges are HSE06's at r²SCAN's lattice, with the valence edge raised as spin–orbit coupling raises r²SCAN's. The code is our DFT code, but for the channel's lattice and spin–orbit shift and the glass's ε∞, which are VASP's.", "check_against_measurements": {"summary": "This method failed its check, against internal photoemission from one group on 12 channels and photoemission from seven groups on silicon. Between channels, a change in the insulator's conduction edge over the channel's valence edge was 0.68 eV off (root mean square), where 0.5 was allowed and predicting no change gives 0.70. A change of insulator was 0.69 eV off for electrons, against 0.64, and 0.87 for holes, against 0.92. Without silica, both were about twice as far off as predicting no change. Against internal photoemission, the conduction edges of insulators other than silica lay 0.5 eV too low on silicon, on average, and 0.5 eV too high on germanium. Barriers for holes were 0.7 eV too high on average, and Al₂O₃'s and HfO₂'s on silicon 0.9 to 2.3 eV too high. Nine of the alloy channels weren't compared, SiGe among them. The channel's gap, which the barrier for electrons subtracts, is unchecked, as are the density, the permittivity and the bonds.", "properties": {}}, "caveats": ["The potential feels no long-range field, and it sets where the ions near the interface end up, and so the interface's dipole. Melting eight pairs again in r²SCAN moved their mean barriers by up to 0.7 eV, and the standard errors leave that out.", "A stack has a gap if r²SCAN gives it over 0.3 eV at its one k-point. The others are averaged in, and the mean is unsound if they are the majority.", "By our own rule, a cell is partly crystallised if its cations' strongest Bragg peak is over half a perfect crystal's. Glassy ones have 0.15 to 0.4 of it, and some lie between.", "The hybrid's gaps of these glasses can miss those of real films by about 2 eV either way. Silica's is 9.9 eV against a measured 8.9 (Afanas'ev and Stesmans, 2000)."], "this_stack": {"electron_barrier_ev": 0.838, "hole_barrier_ev": 3.131, "r2scan_gap_at_one_k_point_ev": 1.119}, "mean_of_all_stacks": {"electron_barrier_ev": 0.939, "hole_barrier_ev": 3.028, "percent_with_a_gap": 100.0}, "partly_crystallised": false, "strongest_bragg_peak_of_the_cations": 0.194, "mean_atom_of_the_channel_faces": {"bonds_to_insulator_anions": 2.0, "bonds_to_insulator_cations": 0.0, "bonds_along_the_face": 0.0, "share_with_under_four_bonds": 0.0}, "largest_force_left_ev_angstrom": 0.095, "quench_ps": 13.8, "structure_from_learned_potential": {"lattice_angstrom": [[11.229, 0.0, 0.0], [0.0, 11.229, 0.0], [0.0, 0.0, 31.631]], "sites_fractional": [["Ge", 0.9456, 0.9488, 0.4491], ["Ge", 0.2202, 0.2673, 0.4501], ["Ge", 0.0074, 0.5241, 0.4406], ["Ge", 0.2252, 0.7313, 0.4427], ["Ge", 0.5093, 0.0279, 0.4394], ["Ge", 0.7338, 0.2213, 0.4432], ["Ge", 0.5498, 0.5344, 0.4362], ["Ge", 0.7434, 0.7449, 0.4297], ["Ge", 0.356, 0.1388, 0.4021], ["Ge", 0.3774, 0.6257, 0.3997], ["Ge", 0.8712, 0.1081, 0.3993], ["Ge", 0.8779, 0.6238, 0.3905], ["Si", 0.1194, 0.3849, 0.398], ["Si", 0.119, 0.8856, 0.4058], ["Si", 0.6409, 0.3755, 0.3978], ["Si", 0.6173, 0.8843, 0.395], ["Si", 0.2443, 0.0009, 0.3583], ["Si", 0.251, 0.4994, 0.3557], ["Si", 0.7467, 0.9984, 0.3531], ["Si", 0.7524, 0.496, 0.3525], ["Ge", 0.9982, 0.2476, 0.3573], ["Ge", 0.0091, 0.7597, 0.3547], ["Ge", 0.4983, 0.2544, 0.3574], ["Ge", 0.4968, 0.7532, 0.3544], ["Ge", 0.1264, 0.1236, 0.3106], ["Ge", 0.3736, 0.3764, 0.3106], ["Ge", 0.1264, 0.6236, 0.3106], ["Ge", 0.3736, 0.8764, 0.3106], ["Ge", 0.6264, 0.1236, 0.3106], ["Ge", 0.8736, 0.3764, 0.3106], ["Ge", 0.6264, 0.6236, 0.3106], ["Ge", 0.8736, 0.8764, 0.3106], ["Ge", 0.0014, 0.9986, 0.2653], ["Ge", 0.2486, 0.2514, 0.2653], ["Ge", 0.0014, 0.4986, 0.2653], ["Ge", 0.2486, 0.7514, 0.2653], ["Ge", 0.5014, 0.9986, 0.2653], ["Ge", 0.7486, 0.2514, 0.2653], ["Ge", 0.5014, 0.4986, 0.2653], ["Ge", 0.7486, 0.7514, 0.2653], ["Ge", 0.3736, 0.1236, 0.2209], ["Ge", 0.3736, 0.6236, 0.2209], ["Ge", 0.8736, 0.1236, 0.2209], ["Ge", 0.8736, 0.6236, 0.2209], ["Si", 0.1264, 0.3764, 0.2209], ["Si", 0.1264, 0.8764, 0.2209], ["Si", 0.6264, 0.3764, 0.2209], ["Si", 0.6264, 0.8764, 0.2209], ["Si", 0.2486, 0.9986, 0.1775], ["Si", 0.2486, 0.4986, 0.1775], ["Si", 0.7486, 0.9986, 0.1775], ["Si", 0.7486, 0.4986, 0.1775], ["Ge", 0.0014, 0.2514, 0.1775], ["Ge", 0.0014, 0.7514, 0.1775], ["Ge", 0.5014, 0.2514, 0.1775], ["Ge", 0.5014, 0.7514, 0.1775], ["Ge", 0.1264, 0.1236, 0.1331], ["Ge", 0.3736, 0.3764, 0.1331], ["Ge", 0.1264, 0.6236, 0.1331], ["Ge", 0.3736, 0.8764, 0.1331], ["Ge", 0.6264, 0.1236, 0.1331], ["Ge", 0.8736, 0.3764, 0.1331], ["Ge", 0.6264, 0.6236, 0.1331], ["Ge", 0.8736, 0.8764, 0.1331], ["Ge", 0.9966, 0.0021, 0.0886], ["Ge", 0.2473, 0.2583, 0.088], ["Ge", 0.9966, 0.4974, 0.0857], ["Ge", 0.2483, 0.7508, 0.09], ["Ge", 0.5026, 0.0019, 0.0894], ["Ge", 0.7524, 0.2544, 0.0853], ["Ge", 0.4975, 0.5036, 0.0856], ["Ge", 0.7455, 0.7523, 0.0861], ["Ge", 0.3777, 0.132, 0.0481], ["Ge", 0.3614, 0.6277, 0.0418], ["Ge", 0.8793, 0.1211, 0.0395], ["Ge", 0.8604, 0.6175, 0.0415], ["Si", 0.1324, 0.3827, 0.0408], ["Si", 0.1285, 0.8809, 0.0493], ["Si", 0.6303, 0.3876, 0.0424], ["Si", 0.6271, 0.8872, 0.0433], ["Si", 0.257, 0.0014, 0.0092], ["Si", 0.2156, 0.5351, 0.9948], ["Si", 0.7291, 0.0231, 0.996], ["Si", 0.7411, 0.4997, 0.9909], ["Ge", 0.0478, 0.2181, 0.9992], ["Ge", 0.0116, 0.7412, 0.0093], ["Ge", 0.5206, 0.2401, 0.004], ["Ge", 0.4586, 0.7976, 0.007], ["O", 0.1682, 0.096, 0.982], ["O", 0.8396, 0.5079, 0.8092], ["O", 0.3333, 0.4393, 0.8309], ["O", 0.4995, 0.8089, 0.8823], ["O", 0.8064, 0.2417, 0.4928], ["N", 0.2424, 0.1012, 0.5525], ["O", 0.6698, 0.6112, 0.8606], ["Ta", 0.658, 0.6706, 0.5253], ["O", 0.1302, 0.1685, 0.8576], ["O", 0.7425, 0.0602, 0.5617], ["O", 0.2362, 0.8729, 0.5645], ["Ta", 0.5937, 0.6798, 0.9124], ["Ta", 0.4445, 0.3031, 0.61], ["O", 0.2316, 0.5726, 0.6898], ["O", 0.3761, 0.9703, 0.8182], ["O", 0.3023, 0.5716, 0.5306], ["Ta", 0.1461, 0.1201, 0.7018], ["O", 0.0567, 0.6557, 0.5519], ["O", 0.767, 0.9945, 0.9472], ["Ta", 0.3042, 0.427, 0.6982], ["O", 0.7194, 0.1678, 0.8357], ["Ta", 0.9469, 0.5175, 0.5435], ["Ta", 0.3985, 0.4307, 0.5259], ["O", 0.9651, 0.7577, 0.7261], ["O", 0.2613, 0.7866, 0.4956], ["O", 0.8807, 0.0663, 0.781], ["Ta", 0.9423, 0.9193, 0.768], ["O", 0.1973, 0.0023, 0.4643], ["Ta", 0.6302, 0.8516, 0.7568], ["O", 0.6188, 0.7959, 0.6091], ["O", 0.2338, 0.0399, 0.7439], ["O", 0.74, 0.0932, 0.7134], ["O", 0.5462, 0.0593, 0.8908], ["N", 0.2886, 0.3273, 0.4979], ["O", 0.2994, 0.3471, 0.5788], ["O", 0.2645, 0.666, 0.6077], ["Ta", 0.2819, 0.7396, 0.6637], ["O", 0.3125, 0.2387, 0.7955], ["Ta", 0.7173, 0.1524, 0.7761], ["O", 0.8833, 0.9644, 0.6437], ["Ta", 0.1337, 0.7509, 0.8456], ["O", 0.1233, 0.6217, 0.46], ["O", 0.6058, 0.3185, 0.6322], ["O", 0.3483, 0.9059, 0.987], ["O", 0.5179, 0.7476, 0.9598], ["Ta", 0.7695, 0.085, 0.6569], ["O", 0.3375, 0.8842, 0.6422], ["Ta", 0.1377, 0.1101, 0.9137], ["Ta", 0.3095, 0.8938, 0.7648], ["O", 0.5029, 0.2785, 0.8525], ["Ta", 0.9733, 0.8402, 0.6713], ["N", 0.0359, 0.2464, 0.9415], ["N", 0.4787, 0.2737, 0.9516], ["O", 0.0181, 0.9732, 0.7132], ["N", 0.4587, 0.9884, 0.5707], ["O", 0.7454, 0.7693, 0.9144], ["Ta", 0.215, 0.6996, 0.5527], ["O", 0.6264, 0.122, 0.9951], ["Ta", 0.6856, 0.579, 0.8042], ["O", 0.6666, 0.5537, 0.643], ["O", 0.245, 0.8067, 0.7176], ["O", 0.8447, 0.8276, 0.4612], ["O", 0.8513, 0.4549, 0.6769], ["O", 0.7664, 0.223, 0.9191], ["N", 0.9441, 0.011, 0.5006], ["Ta", 0.8978, 0.3335, 0.9201], ["N", 0.3145, 0.0689, 0.9097], ["Ta", 0.4289, 0.2064, 0.9027], ["O", 0.4623, 0.8768, 0.7434], ["O", 0.8074, 0.2994, 0.7614], ["O", 0.2668, 0.4886, 0.9506], ["Ta", 0.8789, 0.6036, 0.708], ["O", 0.8188, 0.236, 0.6404], ["Ta", 0.8758, 0.1292, 0.5306], ["O", 0.2536, 0.7731, 0.8005], ["O", 0.4053, 0.4204, 0.6525], ["Ta", 0.6077, 0.7039, 0.6562], ["Ta", 0.8849, 0.8623, 0.9145], ["Ta", 0.4584, 0.3331, 0.7985], ["O", 0.6169, 0.1258, 0.4615], ["O", 0.1758, 0.0671, 0.6493], ["O", 0.6664, 0.808, 0.6989], ["O", 0.6683, 0.5654, 0.9541], ["O", 0.1105, 0.7966, 0.6473], ["O", 0.7464, 0.6056, 0.7403], ["Ta", 0.1966, 0.3075, 0.8321], ["Ta", 0.3856, 0.9326, 0.8753], ["O", 0.1334, 0.4348, 0.8695], ["O", 0.0518, 0.8815, 0.8081], ["O", 0.0982, 0.2244, 0.4853], ["O", 0.4378, 0.9725, 0.4855], ["O", 0.2935, 0.3084, 0.8922], ["O", 0.3941, 0.4258, 0.7456], ["Ta", 0.1578, 0.2621, 0.5412], ["O", 0.939, 0.8234, 0.9695], ["O", 0.6384, 0.8387, 0.5299], ["O", 0.5941, 0.7234, 0.7907], ["O", 0.6326, 0.0249, 0.6343], ["O", 0.8053, 0.6321, 0.5476], ["O", 0.9207, 0.502, 0.901], ["O", 0.2254, 0.2763, 0.6992], ["O", 0.0274, 0.9946, 0.9147], ["O", 0.4886, 0.4497, 0.4773], ["O", 0.4505, 0.684, 0.6707], ["Ta", 0.3156, 0.0177, 0.6018], ["O", 0.3934, 0.1557, 0.6285], ["O", 0.0745, 0.4078, 0.5569], ["O", 0.7986, 0.8371, 0.7742], ["O", 0.5684, 0.233, 0.7684], ["O", 0.87, 0.7064, 0.6577], ["O", 0.0044, 0.1892, 0.5621], ["O", 0.8154, 0.97, 0.8705], ["O", 0.635, 0.0011, 0.7823], ["Ta", 0.713, 0.0896, 0.8884], ["O", 0.4619, 0.5608, 0.8994], ["Ta", 0.6166, 0.9481, 0.5759], ["Ta", 0.7547, 0.3986, 0.6312], ["Ta", 0.3097, 0.5006, 0.8908], ["O", 0.8365, 0.4028, 0.973], ["O", 0.2315, 0.6405, 0.878], ["N", 0.059, 0.3476, 0.7964], ["Ta", 0.2843, 0.9677, 0.51], ["O", 0.8305, 0.4237, 0.5811], ["O", 0.1154, 0.6365, 0.9863], ["O", 0.5133, 0.3322, 0.5563], ["O", 0.0512, 0.6173, 0.8234], ["O", 0.9155, 0.312, 0.8616], ["O", 0.5406, 0.5802, 0.5477], ["O", 0.2377, 0.8625, 0.8789], ["O", 0.577, 0.4625, 0.7973], ["N", 0.9319, 0.4845, 0.4879], ["Ta", 0.9617, 0.3451, 0.7487], ["N", 0.6499, 0.6434, 0.4638], ["Ta", 0.9751, 0.4743, 0.8454], ["O", 0.9948, 0.777, 0.8824], ["O", 0.0073, 0.2196, 0.7127], ["O", 0.9972, 0.5072, 0.7334]]}, "structure_after_r2scan": {"lattice_angstrom": [[11.229, 0.0, 0.0], [0.0, 11.229, 0.0], [0.0, 0.0, 31.631]], "sites_fractional": [["Ge", 0.9489, 0.9474, 0.4467], ["Ge", 0.2266, 0.2634, 0.4494], ["Ge", 0.008, 0.5202, 0.4407], ["Ge", 0.2254, 0.7277, 0.4418], ["Ge", 0.5105, 0.026, 0.4387], ["Ge", 0.7343, 0.22, 0.4426], ["Ge", 0.5499, 0.532, 0.4355], ["Ge", 0.7437, 0.7447, 0.43], ["Ge", 0.3564, 0.1348, 0.4021], ["Ge", 0.3785, 0.6246, 0.3999], ["Ge", 0.8709, 0.1067, 0.399], ["Ge", 0.8764, 0.6211, 0.3916], ["Si", 0.1217, 0.3825, 0.399], ["Si", 0.1194, 0.8805, 0.405], ["Si", 0.6418, 0.375, 0.3975], ["Si", 0.618, 0.883, 0.3955], ["Si", 0.2436, 0.9993, 0.3576], ["Si", 0.2506, 0.4987, 0.3555], ["Si", 0.746, 0.9976, 0.3528], ["Si", 0.7525, 0.4952, 0.3519], ["Ge", 0.999, 0.2472, 0.357], ["Ge", 0.0076, 0.757, 0.3545], ["Ge", 0.4985, 0.2533, 0.3572], ["Ge", 0.4973, 0.7527, 0.3541], ["Ge", 0.1264, 0.1236, 0.3106], ["Ge", 0.3736, 0.3764, 0.3106], ["Ge", 0.1264, 0.6236, 0.3106], ["Ge", 0.3736, 0.8764, 0.3106], ["Ge", 0.6264, 0.1236, 0.3106], ["Ge", 0.8736, 0.3764, 0.3106], ["Ge", 0.6264, 0.6236, 0.3106], ["Ge", 0.8736, 0.8764, 0.3106], ["Ge", 0.0014, 0.9986, 0.2653], ["Ge", 0.2486, 0.2514, 0.2653], ["Ge", 0.0014, 0.4986, 0.2653], ["Ge", 0.2486, 0.7514, 0.2653], ["Ge", 0.5014, 0.9986, 0.2653], ["Ge", 0.7486, 0.2514, 0.2653], ["Ge", 0.5014, 0.4986, 0.2653], ["Ge", 0.7486, 0.7514, 0.2653], ["Ge", 0.3736, 0.1236, 0.2209], ["Ge", 0.3736, 0.6236, 0.2209], ["Ge", 0.8736, 0.1236, 0.2209], ["Ge", 0.8736, 0.6236, 0.2209], ["Si", 0.1264, 0.3764, 0.2209], ["Si", 0.1264, 0.8764, 0.2209], ["Si", 0.6264, 0.3764, 0.2209], ["Si", 0.6264, 0.8764, 0.2209], ["Si", 0.2486, 0.9986, 0.1775], ["Si", 0.2486, 0.4986, 0.1775], ["Si", 0.7486, 0.9986, 0.1775], ["Si", 0.7486, 0.4986, 0.1775], ["Ge", 0.0014, 0.2514, 0.1775], ["Ge", 0.0014, 0.7514, 0.1775], ["Ge", 0.5014, 0.2514, 0.1775], ["Ge", 0.5014, 0.7514, 0.1775], ["Ge", 0.1264, 0.1236, 0.1331], ["Ge", 0.3736, 0.3764, 0.1331], ["Ge", 0.1264, 0.6236, 0.1331], ["Ge", 0.3736, 0.8764, 0.1331], ["Ge", 0.6264, 0.1236, 0.1331], ["Ge", 0.8736, 0.3764, 0.1331], ["Ge", 0.6264, 0.6236, 0.1331], ["Ge", 0.8736, 0.8764, 0.1331], ["Ge", 0.9997, 0.9984, 0.0887], ["Ge", 0.2502, 0.2548, 0.0884], ["Ge", 0.9982, 0.494, 0.0861], ["Ge", 0.2515, 0.7468, 0.0903], ["Ge", 0.5046, 0.9999, 0.0898], ["Ge", 0.756, 0.2503, 0.0855], ["Ge", 0.5003, 0.5003, 0.0861], ["Ge", 0.7481, 0.7487, 0.0867], ["Ge", 0.3789, 0.1273, 0.0475], ["Ge", 0.3646, 0.6227, 0.0416], ["Ge", 0.8821, 0.1157, 0.0388], ["Ge", 0.8637, 0.614, 0.0412], ["Si", 0.134, 0.3774, 0.0408], ["Si", 0.1312, 0.8754, 0.0495], ["Si", 0.6319, 0.3811, 0.0426], ["Si", 0.6284, 0.8823, 0.044], ["Si", 0.26, 0.9937, 0.0092], ["Si", 0.2178, 0.5288, 0.9958], ["Si", 0.7293, 0.0178, 0.9976], ["Si", 0.7476, 0.4897, 0.9926], ["Ge", 0.0507, 0.2125, 0.9991], ["Ge", 0.0181, 0.7345, 0.01], ["Ge", 0.523, 0.2344, 0.0042], ["Ge", 0.462, 0.7923, 0.0077], ["O", 0.1704, 0.0881, 0.9817], ["O", 0.8438, 0.4982, 0.8098], ["O", 0.3398, 0.4246, 0.832], ["O", 0.5073, 0.7964, 0.8838], ["O", 0.8068, 0.2355, 0.4931], ["N", 0.2508, 0.0912, 0.5534], ["O", 0.6736, 0.5943, 0.8629], ["Ta", 0.6631, 0.657, 0.5257], ["O", 0.1323, 0.1574, 0.8571], ["O", 0.7487, 0.046, 0.5612], ["O", 0.2467, 0.8641, 0.5654], ["Ta", 0.5994, 0.6671, 0.9144], ["Ta", 0.4488, 0.2935, 0.61], ["O", 0.2413, 0.5618, 0.6897], ["O", 0.3834, 0.9563, 0.8205], ["O", 0.3089, 0.5632, 0.5301], ["Ta", 0.1532, 0.1077, 0.7041], ["O", 0.0646, 0.6486, 0.5531], ["O", 0.7687, 0.9831, 0.9491], ["Ta", 0.3097, 0.4146, 0.6998], ["O", 0.7229, 0.1546, 0.8388], ["Ta", 0.9574, 0.5103, 0.545], ["Ta", 0.4065, 0.4211, 0.5257], ["O", 0.956, 0.7488, 0.7277], ["O", 0.2644, 0.7797, 0.4955], ["O", 0.8828, 0.0472, 0.7827], ["Ta", 0.948, 0.9011, 0.7704], ["O", 0.2056, 0.9992, 0.4653], ["Ta", 0.6397, 0.8362, 0.7612], ["O", 0.635, 0.7818, 0.6121], ["O", 0.2461, 0.0287, 0.745], ["O", 0.7422, 0.0792, 0.7162], ["O", 0.5483, 0.0468, 0.8932], ["N", 0.2969, 0.3171, 0.4982], ["O", 0.3057, 0.3375, 0.5796], ["O", 0.2772, 0.6576, 0.6076], ["Ta", 0.2935, 0.7261, 0.6645], ["O", 0.3165, 0.2266, 0.7953], ["Ta", 0.7235, 0.1377, 0.7798], ["O", 0.8905, 0.9462, 0.6471], ["Ta", 0.1417, 0.7377, 0.8468], ["O", 0.123, 0.6197, 0.459], ["O", 0.6144, 0.3228, 0.6312], ["O", 0.3521, 0.8996, 0.9862], ["O", 0.5226, 0.7364, 0.9612], ["Ta", 0.7774, 0.0665, 0.6603], ["O", 0.349, 0.8717, 0.6427], ["Ta", 0.1414, 0.1006, 0.9137], ["Ta", 0.3194, 0.8822, 0.7665], ["O", 0.5072, 0.2627, 0.8531], ["Ta", 0.9856, 0.8247, 0.6736], ["N", 0.0409, 0.2382, 0.941], ["N", 0.4828, 0.2673, 0.951], ["O", 0.0299, 0.9579, 0.7164], ["N", 0.4691, 0.9774, 0.5724], ["O", 0.7509, 0.7566, 0.9151], ["Ta", 0.2241, 0.6912, 0.5528], ["O", 0.6279, 0.1169, 0.9932], ["Ta", 0.689, 0.5667, 0.8063], ["O", 0.7077, 0.5495, 0.6563], ["O", 0.2603, 0.7937, 0.7188], ["O", 0.8505, 0.8245, 0.46], ["O", 0.8609, 0.4129, 0.6871], ["O", 0.7722, 0.2125, 0.9204], ["N", 0.9466, 0.0099, 0.4983], ["Ta", 0.9022, 0.3245, 0.9203], ["N", 0.317, 0.0579, 0.9104], ["Ta", 0.4315, 0.1948, 0.9035], ["O", 0.4729, 0.8637, 0.7458], ["O", 0.8156, 0.2825, 0.765], ["O", 0.2685, 0.4772, 0.9517], ["Ta", 0.8719, 0.585, 0.7065], ["O", 0.8233, 0.2161, 0.6403], ["Ta", 0.8785, 0.1233, 0.5299], ["O", 0.2598, 0.7612, 0.8017], ["O", 0.411, 0.4056, 0.6541], ["Ta", 0.6223, 0.6948, 0.6603], ["Ta", 0.8906, 0.8506, 0.915], ["Ta", 0.4637, 0.3193, 0.7994], ["O", 0.6142, 0.1286, 0.4602], ["O", 0.1869, 0.057, 0.6515], ["O", 0.6787, 0.8017, 0.7014], ["O", 0.6737, 0.554, 0.9555], ["O", 0.1257, 0.7841, 0.6503], ["O", 0.7452, 0.5969, 0.7423], ["Ta", 0.1988, 0.2959, 0.8313], ["Ta", 0.3922, 0.9196, 0.8776], ["O", 0.138, 0.4228, 0.8684], ["O", 0.061, 0.8704, 0.8098], ["O", 0.106, 0.2189, 0.4851], ["O", 0.4452, 0.9683, 0.486], ["O", 0.2953, 0.2953, 0.8929], ["O", 0.4024, 0.4119, 0.7464], ["Ta", 0.1643, 0.2513, 0.5413], ["O", 0.9448, 0.8157, 0.9697], ["O", 0.6415, 0.8235, 0.5319], ["O", 0.5939, 0.7098, 0.7945], ["O", 0.6421, 0.01, 0.636], ["O", 0.8108, 0.6184, 0.5476], ["O", 0.9281, 0.4932, 0.9008], ["O", 0.2275, 0.2661, 0.7009], ["O", 0.0312, 0.9849, 0.9145], ["O", 0.4914, 0.4432, 0.4764], ["O", 0.464, 0.6701, 0.6717], ["Ta", 0.3251, 0.0053, 0.6026], ["O", 0.404, 0.1447, 0.629], ["O", 0.0842, 0.399, 0.5577], ["O", 0.8041, 0.8186, 0.7808], ["O", 0.574, 0.2172, 0.77], ["O", 0.8957, 0.6863, 0.6567], ["O", 0.0109, 0.1808, 0.5607], ["O", 0.8187, 0.9594, 0.8723], ["O", 0.6419, 0.9852, 0.7862], ["Ta", 0.7162, 0.0759, 0.8923], ["O", 0.4659, 0.548, 0.9013], ["Ta", 0.6268, 0.9346, 0.5775], ["Ta", 0.7689, 0.3804, 0.6358], ["Ta", 0.3151, 0.4855, 0.8925], ["O", 0.8433, 0.3946, 0.9734], ["O", 0.2376, 0.6253, 0.8784], ["N", 0.0647, 0.3401, 0.7939], ["Ta", 0.2917, 0.9594, 0.5099], ["O", 0.8468, 0.4185, 0.5873], ["O", 0.119, 0.6301, 0.9852], ["O", 0.5178, 0.3193, 0.5562], ["O", 0.0577, 0.6074, 0.8235], ["O", 0.9195, 0.3031, 0.8618], ["O", 0.5464, 0.5659, 0.5481], ["O", 0.2446, 0.8487, 0.8808], ["O", 0.5836, 0.4475, 0.7986], ["N", 0.9408, 0.4774, 0.4897], ["Ta", 0.9616, 0.3365, 0.7462], ["N", 0.6515, 0.6389, 0.4641], ["Ta", 0.9801, 0.4648, 0.8453], ["O", 0.0005, 0.7655, 0.883], ["O", 0.0102, 0.2035, 0.7138], ["O", 0.9955, 0.5072, 0.735]]}, "definitions": "The barrier for holes is the channel's valence edge less the insulator's, and that for electrons is the insulator's conduction edge less the channel's. By our own rule, the glass's valence edge passes over one filled level for every 20 anions, which in oxides usually puts it 0.2 to 0.7 eV under the highest, and with nitrogen can put it further. Its conduction edge passes over up to as many empty levels that are spread over fewer than ten atoms.", "run_times": ["r²SCAN and HSE06 on the channel's crystal in our DFT code (8 atoms): 227 s on 16 vCPUs (AMD EPYC).", "melt, quench and vibrations of the glass with PET-MAD, 6 runs (98 atoms): 808 to 2,066 s each on 4 vCPUs (AMD EPYC, Intel Xeon).", "r²SCAN relaxation of the glass in our DFT code, 6 runs (98 atoms): 106 to 384 s each on 16 vCPUs (AMD EPYC).", "levels of the glass in our DFT code, once with HSE06 and twice with dielectric-dependent PBE0, 6 runs (98 atoms): 179 to 394 s each on 16 vCPUs (AMD EPYC).", "melt and quench of the insulator on the channel with PET-MAD, 10 runs (225 atoms): 708 to 1,067 s each on 16 vCPUs (AMD EPYC, Intel Xeon).", "r²SCAN relaxation of the stack in our DFT code, 10 runs (225 atoms): 377 to 1,140 s each on 16 vCPUs (Intel Xeon)."]}